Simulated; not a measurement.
{"formula": "Zr3Co2Ir", "space_group": "Cmmm", "property": "magnetic moments under pressure", "method": {"name": "r²SCAN, from cells of slightly less and more volume with the shape and atoms relaxed, at 0 K", "program": "dft", "known_error": "In our tests of r²SCAN on three strongly magnetic metals, the net moment's fall with pressure was within 12% of the measured one in two of them, but three times too small in YFe₂, and in 29 crystals whose d ln m/d ln V was 1 or more, another meta-GGA found no magnetic order in half, and typically differed by a factor of two in the rest."}, "notes": ["The values leave out spin–orbit coupling.", "The remaining notes are on the crystal's structure and ground state.", "r²SCAN can give a metal moments that are too large, or that the real one lacks, and can choose the wrong order."], "values": {"log_moment_slope_with_log_volume": 1.47, "hydrostatic_bulk_modulus_GPa": 157}, "structure": {"cell": {"a": 4.566, "b": 13.727, "c": 3.265}, "sites": [["Zr", "2a", 0, 0, 0], ["Zr", "4i", 0, 0.3302, 0], ["Co", "4j", 0, 0.1661, 0.5], ["Ir", "2c", 0.5, 0, 0.5]], "relaxed_in": "r²SCAN", "starting_structure": "a calculated one from the Alexandria database"}, "ground_state": {"method": "r²SCAN", "program": "dft", "energy_above_hull_meV_per_atom": 0, "magnetic_order": "ferromagnetic"}, "notes_on_the_results": {"notes": ["With 2% less and more volume (steps of 0.02 in ln V), and the shape and atoms relaxed, in the same magnetic order, the pressure changes by +3.26 and −3.01 GPa, which is a bulk modulus of 157 GPa. Each 1% of volume changes a by 0.32%, b by 0.34% and c by 0.34%.", "The integral of the spin density's size, which is 0.69 μB per atom, changes by −2.90% when squeezed and by +2.98% when stretched, so d ln m/d ln V is 1.47. The net moment changes by 0.000 and −0.002 μB per formula unit."]}, "run_times": {"this_property": ["r²SCAN relaxation in a fixed cell, 8 runs (6 atoms, 864 k-points, spin-polarised): from 10 s (2 steps) to 22 s (3 steps) on 16 vCPUs (AMD EPYC), summing to 2.3 min."]}}